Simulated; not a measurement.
{"formula": "HfCo2", "space_group": "Fd-3m", "property": "relaxed structure and ground state", "method": {"name": "optB88-vdW", "program": "VASP 6.6.1", "in_general": "The crystal is relaxed with density functional theory in VASP, a plane-wave PAW code, using optB88-vdW, a nonlocal van der Waals functional, with spin. DFT starts from a learned potential's guess (PET-MAD or PET-OMat) where that lies near the starting structure, and from the starting structure too where the guess goes far. A few collinear magnetic orders are tried wherever a moment survives, and the relaxation keeps the starting symmetry unless such an order lowers it. All this is at 0 K, for perfectly ordered crystals, without zero-point energy, spin–orbit coupling or a Hubbard U. VASP gives the energies, forces and stresses, and our own optimiser moves the atoms and the cell, with the stress corrected for the finite cutoff.", "caveats": ["This functional's exchange is a GGA's, which makes a magnetic insulator's gap far too narrow, or closes it. In our test rev-vdW-DF2 gave NiCl₂ 1.0 eV, where HSE06 gave 4.2."]}, "notes": ["This functional's exchange is a GGA's, which makes a magnetic insulator's gap far too narrow, or closes it. In our test rev-vdW-DF2 gave NiCl₂ 1.0 eV, where HSE06 gave 4.2."], "caution": "Some of these results are doubtful; see the notes after them.", "values": {"volume_Å3_per_atom": 13.33, "density_g_per_cm3": 12.31, "formation_energy_eV_per_atom": -0.388, "band_gap_eV": 0.0, "magnetic_order": "ferromagnetic", "net_spin_moment_μB_per_formula_unit": 0.63, "largest_atomic_spin_moment_μB": 0.37}, "structure": {"origin_choice": 2, "cell": {"a": 6.839}, "sites": [["Hf", "8a", 0.125, 0.125, 0.125], ["Co", "16d", 0.5, 0.5, 0.5]], "relaxed_in": "optB88-vdW", "starting_structure": "a measured one from the Crystallography Open Database", "before_relaxation": {"space_group": "Fd-3m", "origin_choice": 2, "cell": {"a": 6.898}, "sites": [["Hf", "8a", 0.125, 0.125, 0.125], ["Co", "16d", 0.5, 0.5, 0.5]]}}, "measured": ["Measured at an unlisted temperature: a = 6.898 Å (Buschow et al., Journal of the Less-Common Metals 59, 61, 1978; COD 1524140). The relaxed volume is 2.5% smaller."], "notes_on_the_results": {"notes": ["Relaxed HfCo₂: space group Fd-3m, 6 atoms in the primitive cell, 13.33 Å³ per atom, 12.31 g/cm³", "Neighbours: Hf has 12 Co at 2.84 Å and 4 Hf at 2.96 Å. Co has 6 Co at 2.42 Å and 6 Hf at 2.84 Å [icosahedron].", "Formation energy: −0.388 eV per atom, from hcp Hf (space group P6_3/mmc) and ferromagnetic hcp Co (space group P6_3/mmc).", "Magnetism: undecided, since the lowest states are too close to rank with confidence. One has no moments, and the results here are for another, which is ferromagnetic, with a net moment of 0.63 μB per formula unit (μ₀M = 0.182 T). The moments within atomic spheres, whose radii are about 0.4 of each atom's shortest bond and so grow with it, are Hf −0.06, Co 0.37 μB. DFT often gives a metal weak moments that the real one lacks, so these may not be real.", "This is the lowest state found from seven collinear starts. On the structure relaxed from parallel spins, rougher runs with fewer k-points give the states these energies in meV per Co: parallel (0.2 μB on Co), 0; no moments, +0.2. With the full k-points, and relaxed only where that promised a gain, the best other state lies 2.6 meV per Co higher.", "Band gap (optB88-vdW): none, so it is a metal. The density of states at the Fermi level, averaged over about 0.1 eV, is 1.29 per eV per atom. Its spin polarisation is 12%, in favour of the majority spin."]}, "run_times": {"this_calculation": ["VASP, optB88-vdW single point, 12 runs: from 47 s (6 atoms, 4×4×4 k-mesh, spin-polarised, light settings) to 9.7 min (12 atoms, 256 k-points, spin-polarised, light settings) on 16 vCPUs, summing to 31 min.", "The learned potential PET-OMat, finite-difference Hessian to precondition DFT's relaxation, 2 runs (6 atoms): 8 to 9 s each on 4 vCPUs (AMD EPYC).", "VASP, optB88-vdW relaxation, 2 runs (6 atoms, 6×6×6 k-mesh, spin-polarised, 4 steps): 7.8 to 22 min each on 16 vCPUs (AMD EPYC).", "VASP, optB88-vdW single point with band energies (6 atoms, 8×8×8 k-mesh, bands at 68 k-points, spin-polarised): 2.7 min on 16 vCPUs (AMD EPYC).", "Together these used 17 vCPU-hours."]}}